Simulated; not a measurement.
{"title": "Diffusion of Ag through Mo₂C, by Mo vacancies", "series": ["Ag in conducting carbides, on a metal's site", "Guests in Mo₂C, on the Mo site"], "method": "Plane-wave PAW DFT in our DFT code, in a neutral periodic cell of the ideal crystal, of fixed size, at 0 K, with no zero-point energy or spin–orbit coupling. The learned potential PET-OMat-S 1.0 proposed starting structures, and gives none of the values. r²SCAN relaxed them with quicker settings: a 2×2×2 k-mesh, a smearing of 0.2 eV, coarser grids, larger cores for a host's late metals, and plane waves that fade out around 390 eV. r²SCAN's energies are single points at those structures, on a 6×6×5 mesh (interpolated from a coarser one) with that cutoff at 450 eV and a search for lower electronic and magnetic states, and are extrapolated from a smearing of 0.1 eV to none. PBEsol, RPBE and optB86b-vdW gave single points on the coarse mesh, with spin only where r²SCAN has moments and with those structures stretched to each one's own lattice, and take r²SCAN's correction for the mesh. HSE06 did likewise at r²SCAN's lattice, for r²SCAN's lowest form and highest saddle alone, though a hybrid on so coarse a mesh is unreliable in a conductor.", "search": "The potential found 52 forms and tried 184 paths between them. r²SCAN then made 30 relaxations, screened the saddles that could matter by single points, and made 22 climbing-image elastic bands, from bent starts. No saddle's vibrations were calculated. The search allows one vacancy, within 5.6 Å of the guest, and at most one host atom on a wrong site, so it leaves out clusters of vacancies. This is diffusion through the perfect lattice, while in a real film grain boundaries are often much faster.", "definitions": "The migration barrier is the highest saddle of the lowest path found on which the guest can travel without end, over the defect's lowest form. The pair has to travel as a whole, so the vacancy must also get round the guest, or leave it and come back. A binding energy is positive where the two attract. The activation energies are the highest saddle over the lone guest on its site, with and without the cost of making the vacancy, and hold at low temperature while few guests are paired. But where a vacancy costs less than the binding energy, most guests on these sites are paired in equilibrium, so the one with equilibrium vacancies counts from the pair, and equals the migration barrier. Clusters aren't allowed for. A guest that prefers another sort of site has to pay that difference too. A removed host atom goes to a reservoir at either of two limits. Each is where the host meets that pure element (body-centred cubic Mo; diamond) or, if that comes first, where the other element's vacancies cost nothing. Each method has its own limits, which are named as in r²SCAN. These are outer bounds, which ignore antisites, the host's other compounds and any that the guest would form. A relaxation volume is by how much the defect would swell the crystal at a fixed shape (which the bulk modulus also assumes), and directions are on the conventional cell's three axes.", "known_errors": "Against measurements, the main method's activation energies with equilibrium vacancies, taken at a pure element's chemical potential or midway between the two and not at these records' narrower limits, were 51% off on average (2.25 eV, and at worst 101% too high, for Mo in MoSi₂) for 10 cases in TiC, ZrC, NbC, NiAl, MoSi₂, TiSi₂, CoSi₂ and TiN, and 9 were too high. That misses our mark for the values. The other functionals erred alike. The cell's size and the search's limits explain a part. The rest, which wasn't tested, is probably that real samples are off stoichiometry, and diffuse by clusters of defects or along boundaries. So diffusion in a real film may be many decades faster. The barrier wasn't checked apart from the other terms. In tests, a final mesh 1.6 times as dense moved 9 barriers by 0.01 eV on average (0.4% of their size, and 0.03 eV at most), and 21 vacancies' formation energies by 0.03 eV on average (1.4% of their size, and 0.13 eV at most). Cells of twice the size moved 14 barriers by 0.09 eV on average (3.0% of their size, and 0.39 eV at most), and 12 vacancies' formation energies by 0.07 eV on average (2.3% of their size, and 0.29 eV at most). VASP in our DFT code's place moved 7 barriers by 0.01 eV on average (0.3% of their size, and 0.02 eV at most), and 4 vacancies' formation energies by 0.01 eV on average (0.3% of their size, and 0.02 eV at most). The search can miss a lower path or form. Of 53 routes that a test searched again, twice as hard and with other potentials, 4 ended with a saddle or a resting form over 0.1 eV lower, and 2 with one that much higher, by up to 23% of the barrier. Binding energies are less sure in proportion. The denser mesh moved 7 of them by 0.03 eV on average (9% of their size, and 0.06 eV at most), and the larger cells moved 10 by 0.04 eV (10%, and 0.14 eV at most).", "host": {"name": "Mo₂C", "structure": "anti-α-PbO₂ type", "space_group": "Pbcn (60)", "r²SCAN lattice constants, Å": [4.725, 6.052, 5.209], "r²SCAN bulk modulus, GPa": 308, "supercell": "144 sites, at least 12.05 Å from their images", "formation energy, eV per atom": {"r²SCAN": -0.17, "PBEsol": -0.2, "RPBE": -0.18, "optB86b-vdW": -0.19}, "r²SCAN mean Bader charges, e": {"Mo": 0.8, "C": -1.61}, "r²SCAN chemical potentials, in eV from the pure elements'": {"Mo-rich": {"Mo": 0.0, "C": -0.51}, "C-rich": {"Mo": -0.25, "C": 0.0}}}, "values": {"migration barrier, eV": {"r²SCAN": 3.02, "PBEsol": 3.06, "RPBE": 2.97, "optB86b-vdW": 2.96, "HSE06": 3.29}, "vacancy's formation energy, eV": {"against pure Mo": {"r²SCAN": 2.52, "PBEsol": 2.93, "RPBE": 2.46, "optB86b-vdW": 2.77}, "Mo-rich": {"r²SCAN": 2.52, "PBEsol": 2.93, "RPBE": 2.46, "optB86b-vdW": 2.77}, "C-rich": {"r²SCAN": 2.27, "PBEsol": 2.63, "RPBE": 2.19, "optB86b-vdW": 2.49}}, "activation energy with equilibrium vacancies, eV": {"Mo-rich": {"r²SCAN": 5.05, "PBEsol": 5.52, "RPBE": 4.96, "optB86b-vdW": 5.25}, "C-rich": {"r²SCAN": 4.79, "PBEsol": 5.22, "RPBE": 4.68, "optB86b-vdW": 4.97}}, "binding energy of the lowest pair, eV": {"r²SCAN": 0.5, "PBEsol": 0.47, "RPBE": 0.47, "optB86b-vdW": 0.48}, "activation energy at a fixed concentration of vacancies, eV": {"r²SCAN": 2.52, "PBEsol": 2.59, "RPBE": 2.5, "optB86b-vdW": 2.48}, "r²SCAN binding energy of a pair 5.2 Å apart, partly with the quicker settings, eV": 0.01, "the path's highest hop that moves the guest": {"in which": "the guest moves 2.95 Å", "its top over the lowest pair, eV": {"r²SCAN": 1.3, "PBEsol": 1.34, "RPBE": 1.24, "optB86b-vdW": 1.33}}, "directions": "That barrier is for travel in all three dimensions.", "agreement": "r²SCAN, PBEsol, RPBE and optB86b-vdW put the migration barrier from 2.96 to 3.06 eV, a spread of 3% of r²SCAN's value."}, "rates": {"about": "Each is log₁₀ of a rate in s⁻¹, as ν exp(−E/kT) with that functional's energy. ν is 3.6 THz, the frequency in a sine-shaped well of the limiting hop's r²SCAN height, length and mass. That leaves out the entropy and the number of equivalent hops, which can add two or more decades, and an error of 0.1 eV is 0.75 decades at 400 °C.", "one pair's passages over the highest saddle": {"100 °C": {"r²SCAN": -28.2, "PBEsol": -28.8, "RPBE": -27.5, "optB86b-vdW": -27.4}, "400 °C": {"r²SCAN": -10.0, "PBEsol": -10.4, "RPBE": -9.7, "optB86b-vdW": -9.6}, "800 °C": {"r²SCAN": -1.6, "PBEsol": -1.8, "RPBE": -1.4, "optB86b-vdW": -1.3}}}, "the lowest form, in r²SCAN": {"form": "The guest is on a site of Mo, 0.41 Å from its centre. Empty site: Mo (2.5 Å from the guest).", "guest's nearest atoms' distances, Å": {"C": [2.22, 2.28, 2.29], "Mo": [2.79, 2.84, 2.84, 2.88]}, "guest's Bader charge, e": 0.15, "guest's Bader volume, Å³": 16.2, "guest's moment, μB": 0.0, "relaxation volume, Å³": -2.5, "atoms around the guest (x y z from it, Å)": "C 0.89 -1.76 -1.02; C -1.55 -0.22 1.65; C -1.58 1.31 -1.01; Mo 2.01 -0.20 -1.92; Mo 2.09 -1.79 0.69; Mo -0.33 1.27 2.52; Mo -0.41 2.85 -0.06; Mo -0.35 1.27 -2.69; Mo -2.73 1.26 0.74; Mo -0.41 -1.76 2.52; Mo -0.34 -3.23 -0.13; Mo -0.33 -1.78 -2.72; C 0.84 2.74 1.57; Mo -2.70 -1.74 0.76; Mo -2.80 -0.11 -1.90"}, "the highest saddle, in r²SCAN": {"on a hop in which": "an atom of Mo moves 3.06 Å", "that atom's nearest atoms' distances, Å": {"C": [2.35, 2.41, 2.44, 2.46, 2.72, 2.96], "Mo": [2.59, 2.69, 2.78, 2.79]}, "guest's nearest atoms' distances, Å": {"C": [2.23, 2.24, 2.32], "Mo": [2.85, 2.89, 2.89]}, "guest's Bader charge, e": 0.04, "guest's Bader volume, Å³": 15.5, "guest's moment, μB": 0.0, "relaxation volume, Å³": -5.1, "atoms around the guest (x y z from it, Å)": "C 1.11 -1.71 -0.90; C -1.36 -0.15 1.78; C -1.58 1.36 -1.01; Mo 2.24 -0.15 -1.76; Mo 2.34 1.44 0.90; Mo -0.19 1.35 -2.55; Mo -0.18 2.90 0.00; Mo -0.10 1.32 2.64; Mo -2.50 1.35 0.82; Mo 2.33 -1.71 0.80; Mo -0.12 -1.67 -2.61; Mo -2.46 -1.68 0.87; Mo -0.10 -3.13 0.01; Mo -0.17 -1.68 2.67"}, "path": {"about": "Energies here are r²SCAN's with the quicker settings, over form A, which is the lowest with the final ones. These hops can be repeated without end, and each round advances the guest by 2.6 Å along [0 0 1] on average.", "forms": {"A": {"energy, eV": 0.0, "form": "The guest is on a site of Mo, 0.41 Å from its centre. Empty site: Mo (2.5 Å from the guest)."}, "B": {"energy, eV": 0.35, "form": "The guest is on a site of Mo, 0.15 Å from its centre. Empty site: Mo (4.2 Å from the guest)."}, "C": {"energy, eV": 0.61, "form": "The guest is on a site of Mo, 0.18 Å from its centre. Empty site: Mo (5.7 Å from the guest)."}, "D": {"energy, eV": 0.53, "form": "The guest is on a site of Mo, 0.12 Å from its centre. Empty site: Mo (3.1 Å from the guest)."}, "E": {"energy, eV": 0.5, "form": "The guest is on a site of Mo, 0.19 Å from its centre. Empty site: Mo (4.9 Å from the guest)."}, "F": {"energy, eV": 0.5, "form": "The guest is on a site of Mo, 0.11 Å from its centre. Empty site: Mo (2.9 Å from the guest)."}, "G": {"energy, eV": 0.44, "form": "The guest is on a site of Mo, 0.2 Å from its centre. Empty site: Mo (2.9 Å from the guest)."}, "H": {"energy, eV": 0.48, "form": "The guest is on a site of Mo, 0.13 Å from its centre. Empty site: Mo (3.0 Å from the guest)."}, "I": {"energy, eV": 0.42, "form": "The guest is on a site of Mo, 0.39 Å from its centre. Empty site: Mo (2.6 Å from the guest)."}, "J": {"energy, eV": 0.38, "form": "The guest is on a site of Mo, 0.32 Å from its centre. Empty site: Mo (2.7 Å from the guest)."}, "K": {"energy, eV": 0.63, "form": "The guest is on a site of Mo, 0.17 Å from its centre. Empty site: Mo (5.5 Å from the guest)."}, "L": {"energy, eV": 0.49, "form": "The guest is on a site of Mo, 0.19 Å from its centre. Empty site: Mo (5.2 Å from the guest)."}, "M": {"energy, eV": 0.43, "form": "The guest is on a site of Mo, 0.13 Å from its centre. Empty site: Mo (3.0 Å from the guest)."}, "N": {"energy, eV": 0.47, "form": "The guest is on a site of Mo, 0.3 Å from its centre. Empty site: Mo (2.8 Å from the guest)."}}, "hops": [{"from": "B", "to": "C", "in which": "an atom of Mo moves 2.92 Å", "top, eV": 2.76}, {"from": "C", "to": "D", "in which": "an atom of Mo moves 3.06 Å", "top, eV": 2.97}, {"from": "D", "to": "E", "in which": "an atom of Mo moves 2.78 Å", "top, eV": 2.7}, {"from": "E", "to": "F", "in which": "an atom of Mo moves 2.9 Å", "top, eV": 2.87}, {"from": "F", "to": "G", "in which": "an atom of Mo moves 2.8 Å", "top, eV": 2.74}, {"from": "G", "to": "H", "in which": "the guest moves 2.95 Å", "top, eV": 1.29}, {"from": "H", "to": "I", "in which": "an atom of Mo moves 2.93 Å", "top, eV": 2.71}, {"from": "I", "to": "I", "in which": "the guest moves 2.21 Å", "top, eV": 0.66}, {"from": "I", "to": "H", "in which": "an atom of Mo moves 2.93 Å", "top, eV": 2.71}, {"from": "H", "to": "G", "in which": "the guest moves 2.95 Å", "top, eV": 1.29}, {"from": "G", "to": "F", "in which": "an atom of Mo moves 2.8 Å", "top, eV": 2.74}, {"from": "F", "to": "J", "in which": "the guest moves 2.64 Å", "top, eV": 0.94}, {"from": "J", "to": "K", "in which": "an atom of Mo moves 3.05 Å", "top, eV": 2.92}, {"from": "K", "to": "L", "in which": "an atom of Mo moves 2.9 Å", "top, eV": 2.89}, {"from": "L", "to": "M", "in which": "an atom of Mo moves 2.89 Å", "top, eV": 2.74}, {"from": "M", "to": "N", "in which": "the guest moves 2.75 Å", "top, eV": 1.14}, {"from": "N", "to": "B", "in which": "an atom of Mo moves 2.82 Å", "top, eV": 2.7}]}, "run_times": ["r²SCAN relaxation of the perfect supercell, in our DFT code (144 atoms): 133 s on 16 vCPUs (AMD EPYC).", "r²SCAN single points at the full cutoff, on the fine mesh with a search for lower electronic states, and on the coarse mesh, in our DFT code, 9 runs (143 to 144 atoms): 696 to 2,223 s each on 32 vCPUs (AMD EPYC, AMD EPYC 9755, Intel Xeon).", "single points in PBEsol, RPBE, optB86b-vdW, in our DFT code, 4 runs (143 to 144 atoms): 348 to 2,861 s each on 8 vCPUs (AMD EPYC, AMD EPYC 9755, Intel Xeon).", "relaxations of a reference crystal or molecule in each functional, in our DFT code, 8 runs (1 to 12 atoms): 5 to 66 s each on 8 vCPUs (AMD EPYC, Intel Xeon).", "a search for forms and paths with the learned potential PET-OMat-S 1.0, which only proposes structures (143 atoms): 1,175 s on 8 vCPUs (AMD EPYC).", "a stretch of the search for the lowest path, which is many r²SCAN relaxations and elastic bands, in our DFT code, 9 runs (143 atoms): 9 to 5,433 s each on 16 vCPUs (AMD EPYC, Intel Xeon).", "r²SCAN single points at the full cutoff, on the fine mesh with a search for lower electronic states, and on the coarse mesh, in our DFT code, 2 runs (143 atoms): 2,358 to 3,318 s each on 16 vCPUs (Intel Xeon).", "single points in HSE06, in our DFT code (143 atoms): 75 s on one H100.", "a search for single sites' forms with the learned potential PET-OMat-S 1.0, which only proposes structures, 2 runs (143 to 144 atoms): 47 to 343 s each on 4 vCPUs (AMD EPYC, Intel Xeon).", "r²SCAN relaxations of one site, in our DFT code, 2 runs (143 to 144 atoms): 109 to 1,645 s each on 8 vCPUs (AMD EPYC)."]}